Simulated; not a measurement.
{"formula": "AsPO4", "space_group": "P2_1/m", "property": "electric field gradients and quadrupole couplings", "method": {"name": "r²SCAN+rVV10", "program": "dft", "known_error": "In our tests on 74 crystals, 83 quadrupole couplings of various elements lay typically 10% from the measured ones, and within 25% four times in five, though small ones can be far off."}, "notes": ["The gradients are for atoms at rest. Vzz is the tensor's principal value of largest size. A coupling is the size of eQVzz/h, for the isotope's tabulated quadrupole moment Q (Stone, IAEA, INDC(NDS)-0833, 2021). A site's number counts its element's sites in the structure's order.", "The remaining notes are on the crystal's structure and ground state.", "The gap in r²SCAN+rVV10 is typically 20 to 30% too narrow, by our tests."], "caution": "Some of these results are doubtful; see the notes after them.", "structure": {"cell": {"a": 4.553, "b": 6.55, "c": 5.065, "beta": 92.39}, "sites": [["As", "2e", 0.2092, 0.25, 0.2105], ["P", "2e", 0.717, 0.25, 0.6139], ["O", "2e", 0.3774, 0.25, 0.5465], ["O", "2e", 0.8421, 0.25, 0.3291], ["O", "4f", 0.1958, 0.5627, 0.2279]], "relaxed_in": "r²SCAN+rVV10", "starting_structure": "a calculated one from the Open Quantum Materials Database"}, "values": {"sites": {"As": {"Vzz_1e21_V_per_m2": -26.3, "asymmetry": 0.24, "Vzz_axis": "at 47° to its shortest bond (to O)", "isotope": "75As", "quadrupole_coupling_size_MHz": 198, "highest_NQR_line_MHz": 100}, "P": {"Vzz_1e21_V_per_m2": -3.41, "asymmetry": 0.95}, "O1": {"Vzz_1e21_V_per_m2": 12.3, "asymmetry": 0.64, "isotope": "17O", "quadrupole_coupling_size_MHz": 7.62, "highest_NQR_line_MHz": 2.14}, "O2": {"Vzz_1e21_V_per_m2": 13.3, "asymmetry": 0.55, "isotope": "17O", "quadrupole_coupling_size_MHz": 8.21, "highest_NQR_line_MHz": 2.34}, "O3": {"Vzz_1e21_V_per_m2": 10.9, "asymmetry": 0.13, "isotope": "17O", "quadrupole_coupling_size_MHz": 6.73, "highest_NQR_line_MHz": 2.01}}}, "ground_state": {"method": "r²SCAN+rVV10", "program": "dft", "energy_above_hull_meV_per_atom": 23, "magnetic_order": "none"}, "notes_on_the_results": {"notes": ["By Löwdin's projections, As's p orbital along the axis of Vzz holds 0.83 electrons, and the two across it 0.52 each on average. These counts move charge from anions to cations, so they compare only between sites with like neighbours, and to about 0.03 electron. In our tests such counts followed large changes of a gradient, but not always those of about 10%.", "Where the asymmetry is near 1, Vzz's sign and axis say little.", "The remaining notes are on the crystal's structure and ground state.", "The crystal lies 23 meV per atom above another structure of this formula, a measured one (COD 9009805) in space group Pnma."]}, "run_times": {"this_property": ["r²SCAN+rVV10 single point with electric field gradients (12 atoms, 240 k-points): 8 s on 16 vCPUs (AMD EPYC).", "r²SCAN+rVV10 single point (12 atoms, 240 k-points): 9 s on 16 vCPUs (AMD EPYC).", "Together these used 4.5 vCPU-minutes."]}}